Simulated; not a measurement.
{"material": "amorphous Si₀.₆Al₀.₄O₁.₈ on monolayer MoS₂", "family": "amorphous insulators on monolayer channels", "design": {"channel": "MoS2", "host": "Si", "guest": "Al", "share": 0.4, "nitrogen": 0}, "what": "one periodic stack of amorphous Si₀.₆Al₀.₄O₁.₈ and monolayer MoS₂, with two interfaces", "formula": "Al18Mo12H8O85S24Si27", "method": "A stack is periodic, with one perfect trigonal prismatic sheet of 12 formula units between the two faces of a film of the insulator. The film was melted and quenched alone by the learned potential PET-MAD, with every mass set to 25 u, and four hydrogens on each face, which extra anions balance (two H₂O in an oxide). Restraints kept it within 21 Å, the anions apart, and each hydrogen on an anion near its face. That potential, with D3's dispersion, laid the sheet on the film and set the stack's height. Then r²SCAN+rVV10 relaxed its atoms for up to about eight steps at Γ, and r²SCAN at one other k-point lined up the sheet and the film's middle by the potentials at their atoms. The insulator's edges are medians over 6 cells of the glass alone, which PET-MAD quenched and r²SCAN relaxed. They are from PBE0 with 1/ε∞ of exact exchange, in one snapshot of PET-MAD's zero-point and 300 K vibrations. The sheet is cut from the 2H crystal, as r²SCAN+rVV10 relaxes that. Its edges are the free sheet's in HSE06, each moved as spin–orbit coupling moves r²SCAN's. The code is our DFT code, but for the crystal, the spin–orbit shifts and the glass's ε∞, which are VASP's.", "check_against_measurements": {"summary": "This method failed its check, against 20 barriers for holes by photoemission on MoS₂ and WS₂ of one or more layers. A change of insulator was 1.31 eV off (root mean square), where 0.5 was allowed and predicting no change gives 1.28. The values were 1.0 eV off, and the worst, one each of TiO₂ and ZnO, 2.5 eV. Three changes of channel on silica were 0.95 eV off, against 0.57. Six conduction edges by internal photoemission were from 0.4 eV too low to 1.4 eV too high. These figures are from before hydrogen was tethered to the anions in the melt. The channel's gap, which the barrier for electrons subtracts, is unchecked, as are the density, the permittivity and the bonds.", "properties": {}}, "caveats": ["The barriers rest on the dipoles of the film's faces, which the potential and the assumed amount of hydrogen set, and the standard errors leave that out. The potential feels no long-range field, and nothing keeps a film unpolarised. So a stack's barriers are for the film's middle, between faces whose own can differ by 2 eV. An insulator that is grown on a sheet may meet it quite differently, and its screening of the sheet's gap isn't included.", "A stack has a gap if r²SCAN gives it over 0.3 eV at its one k-point. The others are averaged in, and the mean is unsound if they are the majority.", "By our own rule, a cell is partly crystallised if its cations' strongest Bragg peak is over half a perfect crystal's. Glassy ones have 0.15 to 0.4 of it, and some lie between.", "The hybrid's gaps of these glasses can miss those of real films by about 2 eV either way. Silica's is 9.9 eV against a measured 8.9 (Afanas'ev and Stesmans, 2000).", "The quick quench leaves defects in some films, such as molecules of water, or silicon with under four anions."], "against_photoemission": "This very pair wasn't compared. In the check's SiO₂ on monolayer MoS₂, the insulator's conduction edge over the channel's valence edge is 1.41 eV above one group's measured value. In the check's SiO₂ on multilayer MoS₂, the insulator's conduction edge over the channel's valence edge is 0.97 eV above one group's measured value. This design may miss by another amount.", "this_stack": {"electron_barrier_ev": 2.532, "hole_barrier_ev": 4.087, "r2scan_gap_at_one_k_point_ev": 2.109}, "mean_of_all_stacks": {"electron_barrier_ev": 2.499, "hole_barrier_ev": 4.121, "percent_with_a_gap": 100.0}, "partly_crystallised": false, "strongest_bragg_peak_of_the_cations": 0.288, "closest_pair_across_without_hydrogen": {"atoms": "S–O", "angstrom": 2.97}, "hydrogens_on_no_anion": 0, "oxygens_with_two_or_more_hydrogens": 0, "silicons_with_under_four_anions": 0, "quench_ps": 14.1, "structure_from_learned_potential": {"lattice_angstrom": [[11.0, 0.0, 0.0], [-5.5, 9.526, 0.0], [0.0, 0.0, 25.693]], "sites_fractional": [["Mo", 0.1816, 0.6846, 0.0578], ["S", 0.8516, 0.3528, 0.9989], ["S", 0.8485, 0.3525, 0.1189], ["Mo", 0.3491, 0.0194, 0.0572], ["S", 0.0152, 0.6847, 0.9972], ["S", 0.0157, 0.6868, 0.1181], ["Mo", 0.1818, 0.1865, 0.0571], ["S", 0.8489, 0.8534, 0.9966], ["S", 0.8492, 0.8529, 0.1177], ["Mo", 0.3482, 0.5203, 0.0567], ["S", 0.0149, 0.1872, 0.9973], ["S", 0.0161, 0.1848, 0.1185], ["Mo", 0.5166, 0.8532, 0.0571], ["S", 0.1789, 0.5174, 0.9975], ["S", 0.1838, 0.5202, 0.1187], ["Mo", 0.5156, 0.3527, 0.0574], ["S", 0.1824, 0.0194, 0.9967], ["S", 0.1824, 0.0203, 0.117], ["Mo", 0.6831, 0.6862, 0.0571], ["S", 0.3489, 0.3532, 0.9964], ["S", 0.3487, 0.3552, 0.1168], ["Mo", 0.8494, 0.0195, 0.0575], ["S", 0.5164, 0.6868, 0.9965], ["S", 0.5161, 0.6864, 0.1174], ["Mo", 0.6828, 0.1854, 0.0579], ["S", 0.3481, 0.8515, 0.9971], ["S", 0.3495, 0.8533, 0.1177], ["Mo", 0.8491, 0.519, 0.058], ["S", 0.5165, 0.1858, 0.997], ["S", 0.5152, 0.1859, 0.1177], ["Mo", 0.015, 0.8524, 0.0571], ["S", 0.6825, 0.5182, 0.9971], ["S", 0.6821, 0.5195, 0.1178], ["Mo", 0.0164, 0.3525, 0.0589], ["S", 0.6837, 0.0204, 0.9971], ["S", 0.6826, 0.0188, 0.1181], ["O", 0.2653, 0.5492, 0.681], ["O", 0.0356, 0.2881, 0.6273], ["O", 0.6624, 0.3415, 0.6085], ["Si", 0.1073, 0.6142, 0.3187], ["O", 0.5193, 0.0263, 0.6403], ["Si", 0.3878, 0.9345, 0.6024], ["O", 0.5236, 0.6226, 0.4567], ["O", 0.4829, 0.0088, 0.3632], ["Si", 0.0287, 0.1578, 0.5983], ["Si", 0.5831, 0.6131, 0.6197], ["Si", 0.8068, 0.0728, 0.7569], ["O", 0.0067, 0.4834, 0.3585], ["O", 0.0106, 0.9892, 0.4138], ["O", 0.9959, 0.7706, 0.622], ["Al", 0.4076, 0.367, 0.2469], ["Si", 0.8937, 0.7433, 0.6683], ["O", 0.8079, 0.6415, 0.8836], ["O", 0.661, 0.8508, 0.5214], ["Al", 0.9403, 0.3708, 0.7932], ["O", 0.2012, 0.0362, 0.4857], ["O", 0.6296, 0.3768, 0.7076], ["O", 0.315, 0.8661, 0.4485], ["O", 0.4333, 0.3189, 0.3161], ["Si", 0.034, 0.9203, 0.4655], ["Si", 0.4361, 0.4659, 0.4327], ["Si", 0.0366, 0.5854, 0.7025], ["Si", 0.8157, 0.1969, 0.4749], ["O", 0.9468, 0.3091, 0.44], ["Si", 0.1084, 0.0054, 0.8293], ["O", 0.3412, 0.3498, 0.4741], ["O", 0.0027, 0.4316, 0.7268], ["O", 0.8618, 0.0918, 0.4956], ["O", 0.5662, 0.6094, 0.5577], ["Al", 0.1167, 0.3829, 0.6825], ["Si", 0.6633, 0.3241, 0.8424], ["O", 0.1029, 0.0985, 0.8769], ["O", 0.2555, 0.0017, 0.832], ["O", 0.7122, 0.427, 0.2785], ["Si", 0.9792, 0.4592, 0.4192], ["O", 0.6572, 0.2944, 0.3787], ["Si", 0.8252, 0.9593, 0.5309], ["O", 0.8491, 0.4811, 0.4436], ["Al", 0.524, 0.0002, 0.7057], ["Al", 0.2574, 0.7172, 0.49], ["O", 0.3826, 0.2339, 0.7752], ["O", 0.3375, 0.6947, 0.811], ["Al", 0.2531, 0.2813, 0.7728], ["O", 0.3586, 0.2192, 0.2105], ["O", 0.1325, 0.7164, 0.5346], ["O", 0.8852, 0.5325, 0.5511], ["O", 0.3282, 0.7683, 0.6164], ["O", 0.7468, 0.3181, 0.8924], ["O", 0.9029, 0.0946, 0.7061], ["O", 0.3808, 0.6852, 0.5172], ["O", 0.1135, 0.8919, 0.2308], ["O", 0.244, 0.7249, 0.3496], ["Al", 0.7463, 0.4979, 0.7483], ["Al", 0.3136, 0.7919, 0.7622], ["O", 0.8385, 0.711, 0.2437], ["O", 0.8735, 0.0181, 0.5905], ["O", 0.3934, 0.9855, 0.7562], ["O", 0.1777, 0.2788, 0.7126], ["Si", 0.5293, 0.6926, 0.513], ["O", 0.8932, 0.1995, 0.7979], ["O", 0.7877, 0.4015, 0.7951], ["O", 0.1642, 0.1816, 0.3477], ["Al", 0.849, 0.8264, 0.7746], ["O", 0.5634, 0.5168, 0.2286], ["O", 0.735, 0.6352, 0.7827], ["O", 0.1479, 0.7135, 0.7363], ["O", 0.9741, 0.8527, 0.8222], ["O", 0.3392, 0.1935, 0.5665], ["Al", 0.6055, 0.4084, 0.3441], ["Si", 0.9906, 0.8024, 0.2737], ["O", 0.1069, 0.2015, 0.5441], ["Si", 0.6734, 0.5957, 0.8462], ["O", 0.0052, 0.7667, 0.4548], ["O", 0.3393, 0.4454, 0.3816], ["O", 0.7372, 0.6812, 0.6476], ["O", 0.6731, 0.5866, 0.3264], ["Si", 0.6988, 0.5753, 0.2658], ["O", 0.8935, 0.6096, 0.7068], ["Si", 0.099, 0.015, 0.3597], ["O", 0.1038, 0.5782, 0.456], ["Al", 0.2496, 0.2111, 0.5141], ["O", 0.0503, 0.5623, 0.6424], ["O", 0.1357, 0.5499, 0.2669], ["O", 0.5406, 0.1674, 0.8294], ["O", 0.5602, 0.4369, 0.4108], ["O", 0.7658, 0.9203, 0.7812], ["O", 0.5423, 0.8933, 0.888], ["O", 0.4308, 0.8097, 0.7112], ["O", 0.2174, 0.9742, 0.3683], ["O", 0.0155, 0.6864, 0.3022], ["O", 0.69, 0.1117, 0.4337], ["O", 0.522, 0.7061, 0.6432], ["Al", 0.0361, 0.655, 0.5913], ["O", 0.2768, 0.3923, 0.278], ["Si", 0.3941, 0.1044, 0.797], ["Si", 0.5525, 0.3406, 0.6524], ["O", 0.5946, 0.425, 0.845], ["O", 0.674, 0.0855, 0.7391], ["Si", 0.7332, 0.3782, 0.5508], ["O", 0.0704, 0.488, 0.8339], ["O", 0.4024, 0.1987, 0.6629], ["O", 0.1216, 0.0969, 0.6383], ["O", 0.3117, 0.5755, 0.8927], ["O", 0.4929, 0.1634, 0.4498], ["O", 0.6337, 0.3986, 0.5113], ["O", 0.9942, 0.9193, 0.3128], ["Si", 0.5758, 0.1317, 0.4013], ["O", 0.4155, 0.9723, 0.542], ["O", 0.2605, 0.4162, 0.8079], ["Si", 0.2938, 0.3342, 0.3338], ["Al", 0.4649, 0.7233, 0.8688], ["Al", 0.9772, 0.6217, 0.4895], ["O", 0.9266, 0.9012, 0.5121], ["O", 0.5841, 0.6682, 0.8555], ["Si", 0.3797, 0.6994, 0.661], ["Si", 0.2798, 0.1142, 0.6203], ["O", 0.5032, 0.4529, 0.6384], ["O", 0.1108, 0.0919, 0.7762], ["Al", 0.3082, 0.8855, 0.3782], ["Al", 0.0535, 0.0864, 0.7076], ["Al", 0.649, 0.3697, 0.4465], ["O", 0.94, 0.8681, 0.7116], ["Si", 0.2318, 0.5281, 0.8376], ["O", 0.2581, 0.9586, 0.6204], ["O", 0.7733, 0.2663, 0.5236], ["Al", 0.3598, 0.019, 0.4863], ["H", 0.7033, 0.359, 0.253], ["H", 0.2869, 0.1288, 0.2228], ["H", 0.1868, 0.4989, 0.2696], ["H", 0.1382, 0.8375, 0.2085], ["H", 0.1419, 0.0955, 0.9101], ["H", 0.8188, 0.4066, 0.9064], ["H", 0.4929, 0.9422, 0.8956], ["H", 0.8907, 0.7283, 0.8726]]}, "structure_after_r2scan": {"lattice_angstrom": [[11.0, 0.0, 0.0], [-5.5, 9.526, 0.0], [0.0, 0.0, 25.693]], "sites_fractional": [["Mo", 0.1955, 0.7253, 0.0575], ["S", 0.8643, 0.3938, 0.9978], ["S", 0.8615, 0.3919, 0.1185], ["Mo", 0.3627, 0.0591, 0.0572], ["S", 0.0285, 0.7247, 0.9964], ["S", 0.0289, 0.7261, 0.1179], ["Mo", 0.1954, 0.226, 0.0574], ["S", 0.8612, 0.8917, 0.996], ["S", 0.8622, 0.8918, 0.118], ["Mo", 0.3618, 0.5593, 0.0572], ["S", 0.0289, 0.2264, 0.9967], ["S", 0.0288, 0.2246, 0.1186], ["Mo", 0.5293, 0.8922, 0.0571], ["S", 0.194, 0.5583, 0.9972], ["S", 0.1963, 0.5596, 0.1187], ["Mo", 0.5283, 0.3916, 0.0579], ["S", 0.1958, 0.0595, 0.9965], ["S", 0.1946, 0.0579, 0.1172], ["Mo", 0.6953, 0.7251, 0.0573], ["S", 0.3624, 0.3925, 0.9966], ["S", 0.3614, 0.3935, 0.118], ["Mo", 0.8622, 0.0586, 0.0572], ["S", 0.5286, 0.7249, 0.9964], ["S", 0.5291, 0.7257, 0.118], ["Mo", 0.6955, 0.2252, 0.0572], ["S", 0.3621, 0.8918, 0.9964], ["S", 0.3627, 0.8925, 0.1181], ["Mo", 0.8618, 0.5591, 0.0576], ["S", 0.529, 0.226, 0.9964], ["S", 0.5294, 0.2247, 0.1181], ["Mo", 0.0281, 0.8918, 0.0567], ["S", 0.6939, 0.557, 0.9971], ["S", 0.6956, 0.5589, 0.1183], ["Mo", 0.0297, 0.3924, 0.0582], ["S", 0.696, 0.059, 0.9964], ["S", 0.6956, 0.0585, 0.118], ["O", 0.2627, 0.5384, 0.6806], ["O", 0.0328, 0.2775, 0.6281], ["O", 0.6575, 0.3304, 0.6084], ["Si", 0.1008, 0.6058, 0.3187], ["O", 0.5152, 0.0157, 0.6401], ["Si", 0.3838, 0.9239, 0.6024], ["O", 0.5203, 0.613, 0.4568], ["O", 0.4776, 0.9974, 0.3633], ["Si", 0.0245, 0.1469, 0.5986], ["Si", 0.5797, 0.6014, 0.6196], ["Si", 0.8038, 0.0598, 0.7568], ["O", 0.0007, 0.4741, 0.3583], ["O", 0.0072, 0.982, 0.4149], ["O", 0.9901, 0.7582, 0.6218], ["Al", 0.4021, 0.3688, 0.2468], ["Si", 0.8896, 0.7298, 0.6688], ["O", 0.8101, 0.6283, 0.8839], ["O", 0.6563, 0.8411, 0.5217], ["Al", 0.9394, 0.3583, 0.7935], ["O", 0.197, 0.0254, 0.4865], ["O", 0.6262, 0.3678, 0.7074], ["O", 0.3101, 0.8547, 0.4487], ["O", 0.4285, 0.3149, 0.3156], ["Si", 0.0299, 0.9109, 0.4661], ["Si", 0.4316, 0.4561, 0.4329], ["Si", 0.0349, 0.5738, 0.7023], ["Si", 0.8117, 0.1876, 0.4748], ["O", 0.9433, 0.2997, 0.44], ["Si", 0.1078, 0.9943, 0.8291], ["O", 0.3377, 0.3403, 0.4747], ["O", 0.0027, 0.4207, 0.7268], ["O", 0.8571, 0.082, 0.4955], ["O", 0.5648, 0.5992, 0.5574], ["Al", 0.1155, 0.3718, 0.6831], ["Si", 0.6643, 0.3092, 0.843], ["O", 0.1054, 0.0914, 0.8755], ["O", 0.2539, 0.9887, 0.8317], ["O", 0.7016, 0.4182, 0.2762], ["Si", 0.9745, 0.4494, 0.4189], ["O", 0.6508, 0.2845, 0.378], ["Si", 0.8207, 0.9498, 0.531], ["O", 0.844, 0.4702, 0.4436], ["Al", 0.5219, 0.9894, 0.7054], ["Al", 0.2528, 0.7055, 0.4901], ["O", 0.3817, 0.2222, 0.7754], ["O", 0.3371, 0.6804, 0.8096], ["Al", 0.2519, 0.2687, 0.7726], ["O", 0.358, 0.2252, 0.209], ["O", 0.1281, 0.7049, 0.5347], ["O", 0.88, 0.522, 0.5508], ["O", 0.3243, 0.7577, 0.6164], ["O", 0.748, 0.2938, 0.8908], ["O", 0.8997, 0.0806, 0.7059], ["O", 0.3765, 0.674, 0.5176], ["O", 0.1102, 0.8886, 0.2323], ["O", 0.238, 0.7142, 0.35], ["Al", 0.7441, 0.4847, 0.7489], ["Al", 0.3129, 0.7804, 0.7623], ["O", 0.835, 0.706, 0.2445], ["O", 0.8687, 0.0084, 0.5906], ["O", 0.3918, 0.9741, 0.7556], ["O", 0.1755, 0.2668, 0.7126], ["Si", 0.5258, 0.6822, 0.5133], ["O", 0.8923, 0.1869, 0.7974], ["O", 0.7861, 0.3874, 0.7948], ["O", 0.1614, 0.1737, 0.3486], ["Al", 0.8457, 0.8133, 0.7754], ["O", 0.5578, 0.5208, 0.2311], ["O", 0.7344, 0.6217, 0.7837], ["O", 0.1475, 0.7025, 0.7356], ["O", 0.9722, 0.8425, 0.8226], ["O", 0.3357, 0.1836, 0.5668], ["Al", 0.6006, 0.3998, 0.3434], ["Si", 0.9867, 0.7964, 0.2742], ["O", 0.1029, 0.1909, 0.5444], ["Si", 0.6742, 0.5821, 0.8474], ["O", 0.001, 0.7572, 0.4551], ["O", 0.3337, 0.4378, 0.3824], ["O", 0.7322, 0.6668, 0.6486], ["O", 0.6745, 0.5795, 0.3281], ["Si", 0.6947, 0.5717, 0.2667], ["O", 0.8912, 0.5967, 0.7071], ["Si", 0.0954, 0.0071, 0.3607], ["O", 0.0991, 0.5682, 0.4558], ["Al", 0.2459, 0.2011, 0.5146], ["O", 0.0463, 0.5511, 0.642], ["O", 0.1281, 0.5421, 0.2666], ["O", 0.5397, 0.1544, 0.8289], ["O", 0.554, 0.4258, 0.4106], ["O", 0.7616, 0.9068, 0.7809], ["O", 0.5409, 0.8843, 0.8823], ["O", 0.4291, 0.7989, 0.7106], ["O", 0.2132, 0.9655, 0.37], ["O", 0.0101, 0.6798, 0.3033], ["O", 0.686, 0.1045, 0.4336], ["O", 0.5187, 0.6956, 0.6421], ["Al", 0.031, 0.6434, 0.5911], ["O", 0.2687, 0.3867, 0.2793], ["Si", 0.3931, 0.0921, 0.7971], ["Si", 0.5478, 0.3297, 0.6525], ["O", 0.5971, 0.4113, 0.8475], ["O", 0.672, 0.0739, 0.7386], ["Si", 0.7282, 0.3676, 0.5506], ["O", 0.0701, 0.4765, 0.8335], ["O", 0.3978, 0.1875, 0.6633], ["O", 0.1171, 0.085, 0.6381], ["O", 0.3124, 0.5639, 0.892], ["O", 0.4873, 0.1524, 0.4494], ["O", 0.6283, 0.3868, 0.511], ["O", 0.9899, 0.9118, 0.3143], ["Si", 0.5706, 0.1219, 0.4008], ["O", 0.4112, 0.9622, 0.542], ["O", 0.2586, 0.4032, 0.8074], ["Si", 0.2883, 0.327, 0.3343], ["Al", 0.4653, 0.7113, 0.8683], ["Al", 0.9728, 0.6118, 0.4893], ["O", 0.922, 0.8913, 0.5126], ["O", 0.5838, 0.6539, 0.856], ["Si", 0.3769, 0.6888, 0.6606], ["Si", 0.2758, 0.1033, 0.6203], ["O", 0.4972, 0.441, 0.638], ["O", 0.1105, 0.079, 0.7753], ["Al", 0.3028, 0.875, 0.3784], ["Al", 0.0509, 0.0743, 0.7078], ["Al", 0.644, 0.3598, 0.4461], ["O", 0.9366, 0.8544, 0.7122], ["Si", 0.2315, 0.5162, 0.8373], ["O", 0.2535, 0.9473, 0.6204], ["O", 0.7692, 0.2559, 0.5239], ["Al", 0.3551, 0.0078, 0.4862], ["H", 0.684, 0.351, 0.249], ["H", 0.2864, 0.1328, 0.2196], ["H", 0.1779, 0.4896, 0.2693], ["H", 0.1187, 0.8386, 0.203], ["H", 0.1444, 0.0913, 0.9092], ["H", 0.8137, 0.373, 0.9115], ["H", 0.5019, 0.9319, 0.901], ["H", 0.8919, 0.7171, 0.8743]]}, "definitions": "The barrier for holes is the channel's valence edge less the insulator's, and that for electrons is the insulator's conduction edge less the channel's. By our own rule, the glass's valence edge passes over one filled level for every 20 anions, which in oxides usually puts it 0.2 to 0.7 eV under the highest, and with nitrogen can put it further. Its conduction edge passes over up to as many empty levels that are spread over fewer than ten atoms.", "run_times": ["r²SCAN and HSE06 on the channel in our DFT code, 2 runs (3 to 12 atoms): 8 to 30 s each on 16 vCPUs (AMD EPYC, Intel Xeon).", "melt, quench and vibrations of the glass with PET-MAD, 6 runs (112 atoms): 2,626 to 3,510 s each on 4 vCPUs (AMD EPYC).", "r²SCAN relaxation of the glass in our DFT code, 6 runs (112 atoms): 91 to 248 s each on 16 vCPUs (AMD EPYC, Intel Xeon).", "levels of the glass in our DFT code, once with HSE06 and twice with dielectric-dependent PBE0, 6 runs (112 atoms): 170 to 353 s each on 16 vCPUs (AMD EPYC, Intel Xeon).", "melt and quench of the film with PET-MAD, 16 runs (138 atoms): 815 to 1,371 s each on 4 vCPUs (Intel Xeon).", "relaxation of the sheet on the film with PET-MAD and D3, 16 runs (174 atoms): 247 to 867 s each on 4 vCPUs (AMD EPYC, Intel Xeon).", "r²SCAN+rVV10 relaxation of the stack in our DFT code, 16 runs (174 atoms): 50 to 108 s each on 16 vCPUs (AMD EPYC, Intel Xeon)."]}